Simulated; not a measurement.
{"formula": "Li2PuO4", "space_group": "Pnma", "property": "relaxed structure and formation energy", "method": {"name": "r²SCAN+U (U = 1 eV on Pu)", "program": "dft", "known_error": "On 18 oxides and halides of Np and Pu in our tests, each left out of the fit of its elements' energies, it missed measured formation enthalpies by 0.04 eV per atom on average, but, partly against estimated enthalpies, it put some halides 0.05 to 0.27 too low."}, "notes": ["A learned potential took the relaxation's first steps, and DFT finished it. No distortion of lower symmetry was looked for, except any that an order of spins or orbitals brings, so the crystal may be unstable against one.", "The values with spin–orbit coupling rest on a further run, with no atom moved and the spins started along c. All the others leave it out.", "The hull is built from a list of measured and predicted phases of these elements, in the same method. Most of those were relaxed by a learned potential and then loosely by DFT, which in a few left the potential's cell as it was.", "The energies of the metals with a U, and of O₂, F₂ and Cl₂, each have a shift that is fitted to measured formation enthalpies.", "The density takes Pu's mass number as 244.", "A label such as Li1 counts that element's sites, in the structure's order.", "The formation energy is relative to bcc Li, Pu's fitted energy and O₂'s fitted energy.", "The moments on plutonium are the spins alone, without the orbital moment, which opposes the spin and is usually as large or larger. The real moments on plutonium, and their order, may be quite different, or they may vanish.", "Plutonium has no stable isotope, so this crystal is radioactive.", "The formation energy isn't corrected for spin–orbit coupling.", "In our tests on NpO₂ and PuO₂, the gap in r²SCAN+U was 0.9 to 1.4 eV too narrow (against the measured gaps in McCleskey et al., J. Appl. Phys. 113, 013515, 2013).", "r²SCAN+U can choose the wrong magnetic order, or give one to a crystal that really has none."], "caution": "Some of these results are doubtful; see the notes after them.", "values": {"formation_energy_eV_per_atom": -2.525, "energy_above_hull_meV_per_atom": 14, "band_gap_eV": 1.13, "gap_is_direct": true, "least_direct_gap_eV": 1.13, "density_g_per_cm3": 6.71, "volume_Å3_per_atom": 11.38, "magnetic_order": "ferromagnetic", "kind_of_order_is_decided_in_this_method": false, "net_moment_μB_per_formula_unit": 2.0, "band_gap_with_spin_orbit_eV": 1.11, "dimensions_of_bonding": 3, "is_polar": false, "nearest_neighbours_Å": {"Pu–O": 1.86, "Li–O": 1.89}, "neighbours": {"Li1": "6 O (2 at 2.07, 2 at 2.13 and 2 at 2.31 Å) [LiO₆ octahedron, uneven bonds, angles 81 to 99°]", "Li2": "4 O (1 at 1.89, 1 at 1.94 and 2 at 1.95 Å) [LiO₄ tetrahedron, angles 95 to 124°]", "Pu": "6 O (1 at 1.86, 1 at 1.88 and 4 at 2.18 Å, the nearest two 176° apart) [PuO₆ octahedron, uneven bonds, angles 82 to 93°]", "O1": "1 Pu at 1.88 Å and 3 Li (1 at 1.89 and 2 at 2.07 Å)", "O2": "1 Pu at 1.86 Å and 3 Li (1 at 1.94 and 2 at 2.31 Å)", "O3": "2 Li at 1.95 and 2.13 Å and 2 Pu at 2.18 Å"}, "shortest_distances_of_other_pairs_Å": {"Li–Li": 2.88, "Li–Pu": 2.96, "Pu–Pu": 3.96}, "lowest_mixture_of_other_formulas": [{"formula": "Li5PuO6", "space_group": "C2/m", "share_of_atoms": 0.686, "formation_energy_eV_per_atom": -2.348, "structure_is_from": "Alexandria"}, {"formula": "PuO2", "space_group": "Fm-3m", "share_of_atoms": 0.257, "formation_energy_eV_per_atom": -3.613, "structure_is_from": "the Materials Project"}, {"formula": "O2", "share_of_atoms": 0.057}], "energy_above_that_mixture_meV_per_atom": 14}, "structure": {"cell": {"a": 10.319, "b": 6.031, "c": 5.118}, "sites": [["Li", "4a", 0, 0, 0], ["Li", "4c", 0.0781, 0.25, 0.4529], ["Pu", "4c", 0.2606, 0.25, 0.0059], ["O", "4c", 0.1039, 0.25, 0.8182], ["O", "4c", 0.4093, 0.25, 0.2118], ["O", "8d", 0.1614, 0.0125, 0.2577]], "relaxed_in": "r²SCAN+U (U = 1 eV on Pu)", "before_relaxation": {"source": "a guess, made by putting other elements into another crystal's structure, and relaxing or resizing it with learned potentials", "space_group": "Pnma", "cell": {"a": 10.41, "b": 5.995, "c": 5.073}, "sites": [["Li", "4a", 0, 0, 0], ["Li", "4c", 0.0779, 0.25, 0.4573], ["Pu", "4c", 0.2606, 0.25, 0.0084], ["O", "4c", 0.1031, 0.25, 0.8214], ["O", "4c", 0.4118, 0.25, 0.2115], ["O", "8d", 0.164, 0.0112, 0.2603]]}}, "notes_on_the_results": {"notes": ["Through its 6 O, Li1 shares edges with 4 Li and 2 Pu, and corners with 2 Li (Li–O–Li 112°) and 4 Pu. Through its 4 O, Li2 shares edges with 2 Li and 1 Pu, and corners with 2 Li (Li–O–Li 112°) and 4 Pu. Through its 6 O, Pu shares edges with 3 Li, and corners with 8 Li and 4 Pu (Pu–O–Pu 130°).", "Another structure of this formula, one built by analogy with a form of K₂PuO₄, in space group P2_1/c, lies 37 meV per atom above the crystal.", "The relaxed crystal is itself among the listed phases, one built by analogy with a form of Li₂UO₄.", "The magnetic order is undecided, since the lowest states are too close to rank with confidence.", "An order of the f orbitals shifts atoms by up to 0.06 Å, which is averaged out in the structure that is given. Before that averaging, Pu has 6 O (2 at 1.86 to 1.88 and 4 at 2.16 to 2.20 Å).", "Occupations of the f shells' natural orbitals, out of 1 for each spin, with U = 1 eV on Pu: Pu, majority 0.99, 0.97, 0.61, 0.36, 0.31, 0.21, 0.19 and minority 0.44, 0.23, 0.21, 0.14, 0.13, 0.07, 0.00. These 5f orbitals are found without spin–orbit coupling, which would mix them, so the real states are combinations of them.", "The electrons with a U may settle in several states, and this is the lowest that a search found in this cell. The orbitals with a U have less symmetry than the starting structure, and the atoms were free to follow.", "The band gap is direct, at Γ. Both edges of the gap belong to the majority spin."]}, "run_times": {"relaxation_and_ground_state": ["The learned potential PET-OMat, first guess at the structure, which DFT may not use (28 atoms): 14 s on 4 vCPUs (AMD EPYC).", "r²SCAN+U single point, 9 runs (28 atoms): from 69 s (36 k-points, light settings) to 8.3 min (36 k-points, spin-polarised) on 4 vCPUs (Intel Xeon), summing to 35 min.", "r²SCAN+U single point, 16 runs (spin-polarised): from 46 s (28 atoms, 36 k-points, light settings) to 7.7 min (112 atoms, 12 k-points, light settings) on 16 vCPUs, summing to 31 min.", "r²SCAN+U search for the lowest filling of the orbitals, 3 runs (28 atoms, 8 k-points, spin-polarised, light settings): 1.9 to 5.6 min each on 4 vCPUs (Intel Xeon), summing to 12 min.", "r²SCAN+U relaxation, 6 runs (28 atoms, spin-polarised): from 1.9 min (36 k-points, 2 steps) to 16 min (72 k-points, 14 steps) on 16 vCPUs (Intel Xeon), summing to 46 min.", "r²SCAN+U single point with band energies, 3 runs (28 atoms, spin-polarised): from 83 s (24 k-points, bands at 17 k-points) to 2.9 min (120 k-points, bands at 72 k-points) on 16 vCPUs (Intel Xeon), summing to 6.3 min.", "r²SCAN+U+SOC single point with band energies (28 atoms, 24 k-points, bands at 17 k-points): 6.0 min on 16 vCPUs (Intel Xeon).", "Together these used 27 vCPU-hours."]}}